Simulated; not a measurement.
{"formula": "Zr10GeSb6", "space_group": "P-31m", "property": "Mössbauer parameters", "of": {"nucleus": "121Sb"}, "method": {"name": "r²SCAN", "program": "dft", "known_error": "In our tests its isomer shifts missed 16 measured ones by 0.5 mm/s on average, and its quadrupole couplings missed 83 measured ones of various elements, three of them Sb's, by 10% in the median."}, "notes": ["The parameters are for atoms at rest. Velocities are for the γ ray of 37.13 keV. The coupling is eQVzz, for the ground level's tabulated quadrupole moment Q of −543 mb (Stone, IAEA, INDC(NDS)-0833, 2021).", "The isomer shift is against InSb, from the density at the nucleus by a straight line that is fitted to the measured shifts of 16 sites. In our tests that line put InSb itself at +0.47 mm/s, and not at zero. How well it ranks similar crystals hasn't been tested.", "Spin–orbit coupling is left out, which can move the gradients at and beside Sb. In our tests it moved some heavy elements' by next to nothing, and Bi's in Bi₂Se₃ by over half."], "structure": {"cell": {"a": 8.558, "c": 5.848}, "sites": [["Zr", "2c", "1/3", "2/3", 0], ["Zr", "2d", "1/3", "2/3", 0.5], ["Zr", "6k", 0.2574, 0, 0.2629], ["Ge", "1a", 0, 0, 0], ["Sb", "6k", 0.3894, 0, 0.7507]], "relaxed_in": "r²SCAN", "starting_structure": "a guess, made by putting other elements into another crystal's structure, and relaxing or resizing it with learned potentials"}, "values": {"sites": {"Sb": {"isomer_shift_mm_per_s": 1.99, "quadrupole_coupling_mm_per_s": -3.66, "Vzz_1e21_V_per_m2": 8.35, "asymmetry": 0.8, "Vzz_axis": "towards a neighbouring Zr"}}}, "ground_state": {"method": "r²SCAN", "program": "dft", "energy_above_hull_meV_per_atom": 0, "magnetic_order": "none"}, "notes_on_the_results": {"notes": ["By Löwdin's projections, Sb's valence shell holds 1.47 s and 3.67 p electrons, of which the p orbital along the axis of Vzz holds 1.19 electrons, and the two across it 1.24 each on average. These counts move charge from anions to cations, so they compare only between sites with like neighbours, and to about 0.03 electron. In our tests an imbalance of under 0.2 electron followed the gradient poorly. In a few test crystals an s electron was worth about −19 mm/s of shift, and a p electron +1."]}, "run_times": {"this_property": ["r²SCAN single point with electric field gradients, 2 runs (17 atoms): 12 s (324 k-points) and 17 s (588 k-points) on 16 vCPUs (AMD EPYC).", "r²SCAN single point (17 atoms, 324 k-points): 21 s on 16 vCPUs (AMD EPYC).", "Together these used 13 vCPU-minutes."]}}